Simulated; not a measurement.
{"material": "Fm-3m GdSb(100) on P6/mmm ZrB₂(10-11)", "family": "joints between two conductors", "design": {"substrate": "ZrB2", "film": "GdSb", "fit": 1}, "method": "One abrupt interface between two stoichiometric slabs in vacuum, at 0 K, with the film strained to the substrate. Indices are on the axes of each space group's standard setting. Each crystal was relaxed beforehand in r²SCAN+rVV10 in VASP. The learned potential PET-MAD ranked its faces and endings, and with D3 chose the arrangement, and but for magnetic metals and some other magnets set the film's thinning and inner displacements and each slab's far face, which DFT holds as they are. r²SCAN+rVV10 in our DFT code (PAW, 480 eV, dipole correction) relaxed up to 6 Å on each side of the interface, and the same atoms of each slab alone, for up to three pairs of endings. The values are those of the pair with the highest work of separation less the cost of its two cuts, which is the potential's less what the bare slabs gain in DFT.", "check_against_measurements": {"summary": "The works were compared with published values for 30 pairs. The 6 pairs of solid elements, whose values rest on estimated surface energies, were 0.27 J/m² off (root mean square), but the 24 of a metal on a carbide, nitride or boride, mostly measured as liquid drops and then raised by 28% (the median by which the solid metals' calculated surface energies exceed their liquids' measured surface tensions), were 1.3 J/m² too high on average, and their differences hardly beat predicting none (1.15 against 1.26 J/m²). The work functions of 41 faces, nearly all of elements, were 0.31 eV off, and 0.11 eV too low on average. Works between other compounds, and the distance, are unchecked. About a fifth of the library was added after this comparison: most of its magnets, ordered alloys and semimetals, every crystal of over 24 atoms, and those with Pr, Nd or a noble gas.", "properties": {"work of separation": {"bar": "missed, with an error in a change of 1.18 J/m², against a bar of 0.45 and 1.44 for predicting no change", "least_change_taken_as_resolved": "1.45 J/m²"}, "contact potential": {"bar": "missed, with an error in a change of 0.41 eV, against a bar of 0.30 and 0.82 for predicting no change", "least_change_taken_as_resolved": "0.45 eV"}}}, "known_limit": "Where our DFT code holds a lanthanide's 4f shell in the core, it uses pslibrary's PAW files with an added f projector. That projector was set by agreement with VASP, so a repeat in VASP isn't wholly independent.", "warnings": ["The 4f electrons of Gd are held in the core, as for a trivalent atom, by pslibrary's PAW files with an added f projector that was set by agreement with VASP.", "Nothing tests whether the two crystals would react, or whether this interface could be grown. Other faces, endings or oxygen contents can give very different values."], "caution": "Some of these results are doubtful; see the notes after them.", "substrate": {"formula": "ZrB2", "space_group": "P6/mmm", "lattice_lengths_A": [3.165, 3.165, 3.547], "face": "(10-11)", "cells_in_the_ending": 1, "outer_planes_before_relaxing": "B, Zr at 0.4 Å, B at 0.7 Å, B at 2.2 Å", "bare_work_function_eV": 4.16}, "film": {"formula": "GdSb", "space_group": "Fm-3m", "lattice_lengths_A": [6.228, 6.228, 6.228], "face": "(100)", "cells_in_the_ending": 1, "outer_planes_before_relaxing": "GdSb, GdSb at 3.1 Å", "note": "The lattice lengths are the unstrained crystal's, and the bare levels the strained film's.", "bare_work_function_eV": 4.12}, "fit": "3 cells of GdSb(100) on 4 of ZrB₂(10-11), with [001] along [1-210], in 56.7 Å² and 96 atoms; the film is strained by +1.6% and −4.0% in the plane and +0.5% along its normal", "values": {"work_of_separation_J_per_m2": 1.61, "shortest_distance_across_A": 2.39, "contact_potential_eV": -0.04}, "standard_errors": {}, "definitions": {"work_of_separation_J_per_m2": "The energy to part the interface into two relaxed slabs, with the film still strained.", "shortest_distance_across_A": "The shortest distance between an atom of the substrate and one of the film.", "contact_potential_eV": "The film's work function less the substrate's, on the bare faces that join."}, "search": ["the learned potential PET-MAD, with D3's dispersion, relaxed 32 placings, and has a work of separation of 1.94 J/m² for this one", "ZrB₂ ends, before relaxing and in one cell of its face, in B, Zr at 0.4 Å, B at 0.7 Å, B at 2.2 Å", "GdSb ends, before relaxing and in one cell of its face, in GdSb, GdSb at 3.1 Å", "the potential has no spin, and was given Y in place of Gd"], "other_endings": [], "bonding": "shortest distance across 2.39 Å (Sb–B, the film's atom first); contacts within 1.17 times their covalent radii and 0.7 Å of both atoms' shortest: Sb–B 3.5 per nm² at 2.39–2.47 Å, Gd–B 7.0 per nm² at 2.62–3.08 Å, Sb–Zr 5.3 per nm² at 3.00–3.56 Å, Gd–Zr 5.3 per nm² at 3.14–3.59 Å", "structure": {"cell_A": [[6.329, 0.0, 0.0], [-3.165, 8.965, 0.0], [0.0, 0.0, 38.4]], "symbols": "B Zr B B Zr B B Zr B B Zr B B Zr B B Zr B B Zr B B Zr B B Zr B B Zr B B Zr B B Zr B B Zr B B Zr B B Zr B B Zr B B Zr B B Zr B B Zr B B Zr B B Zr B B Zr B B Zr B B Zr B Gd Sb Gd Sb Gd Sb Gd Sb Gd Sb Gd Sb Gd Sb Gd Sb Gd Sb Gd Sb Gd Sb Gd Sb", "substrate_atoms": 72, "positions_from_the_learned_potential_A": [[0.0, 2.47, 7.66], [1.58, 0.57, 7.91], [1.58, 3.08, 8.14], [1.58, 4.23, 9.69], [-0.0, 2.26, 10.08], [1.58, 0.31, 10.39], [1.58, 1.42, 11.86], [1.58, 3.95, 12.22], [0.0, 1.98, 12.57], [-0.0, 3.09, 14.02], [1.58, 1.12, 14.37], [1.58, 3.64, 14.74], [0.0, 0.28, 16.2], [-0.01, 2.8, 16.53], [1.58, 0.85, 16.9], [1.58, 2.0, 18.39], [-3.09, 8.96, 18.68], [-0.02, 2.48, 19.01], [-1.58, 6.95, 7.66], [0.0, 5.05, 7.91], [0.0, 7.56, 8.14], [0.0, 8.71, 9.69], [-1.58, 6.75, 10.08], [-0.0, 4.79, 10.39], [0.0, 5.9, 11.86], [0.0, 8.43, 12.22], [-1.58, 6.46, 12.57], [-1.58, 7.58, 14.02], [0.0, 5.6, 14.38], [0.01, 8.13, 14.73], [-1.58, 4.76, 16.19], [-1.57, 7.28, 16.5], [0.01, 5.31, 16.91], [-0.01, 6.46, 18.43], [4.7, 4.53, 18.68], [-1.58, 7.0, 18.87], [3.17, 2.47, 7.66], [4.75, 0.57, 7.91], [4.75, 3.08, 8.14], [4.75, 4.23, 9.69], [3.16, 2.26, 10.08], [4.75, 0.31, 10.39], [4.75, 1.42, 11.86], [4.75, 3.95, 12.22], [3.16, 1.98, 12.57], [3.16, 3.09, 14.02], [4.75, 1.12, 14.38], [4.75, 3.65, 14.74], [3.17, 0.28, 16.2], [3.16, 2.8, 16.52], [4.75, 0.83, 16.92], [4.73, 1.95, 18.43], [3.15, 0.05, 18.7], [3.15, 2.6, 18.94], [1.58, 6.95, 7.66], [3.17, 5.05, 7.91], [3.17, 7.56, 8.14], [3.17, 8.71, 9.69], [1.58, 6.75, 10.08], [3.16, 4.79, 10.39], [3.16, 5.9, 11.86], [3.16, 8.43, 12.22], [1.58, 6.46, 12.57], [1.58, 7.58, 14.02], [3.16, 5.6, 14.37], [3.16, 8.13, 14.74], [1.58, 4.76, 16.2], [1.58, 7.28, 16.53], [3.15, 5.33, 16.88], [3.18, 6.48, 18.29], [1.57, 4.54, 18.72], [1.58, 7.06, 19.06], [2.4, 0.33, 30.47], [5.57, 0.33, 30.74], [5.57, 0.33, 27.57], [2.41, 0.33, 27.48], [2.38, 0.32, 24.44], [5.54, 0.35, 24.5], [5.13, 0.4, 21.53], [2.01, 0.39, 21.42], [2.4, 6.31, 30.47], [-0.76, 6.31, 30.74], [-0.76, 6.31, 27.57], [2.41, 6.31, 27.48], [2.36, 6.32, 24.39], [-0.78, 6.3, 24.4], [-0.5, 6.46, 21.21], [2.6, 6.31, 21.2], [-0.76, 3.32, 30.47], [2.41, 3.32, 30.74], [2.41, 3.32, 27.57], [-0.76, 3.32, 27.48], [-0.67, 3.34, 24.42], [2.48, 3.34, 24.52], [2.79, 3.29, 21.51], [-0.36, 3.4, 21.18]], "relaxed_positions_A": [[0.0, 2.47, 7.66], [1.58, 0.57, 7.91], [1.58, 3.08, 8.14], [1.58, 4.23, 9.69], [-0.0, 2.26, 10.08], [1.58, 0.31, 10.39], [1.58, 1.42, 11.86], [1.58, 3.95, 12.22], [0.0, 1.98, 12.57], [0.0, 3.09, 14.02], [1.58, 1.13, 14.38], [1.58, 3.65, 14.74], [0.0, 0.29, 16.2], [-0.01, 2.81, 16.56], [1.58, 0.86, 16.91], [1.57, 2.0, 18.38], [-3.1, 8.95, 18.67], [-0.03, 2.43, 19.05], [-1.58, 6.95, 7.66], [0.0, 5.05, 7.91], [0.0, 7.56, 8.14], [0.0, 8.71, 9.69], [-1.58, 6.75, 10.08], [-0.0, 4.79, 10.39], [0.0, 5.9, 11.86], [0.0, 8.43, 12.22], [-1.58, 6.46, 12.57], [-1.58, 7.58, 14.02], [0.0, 5.61, 14.38], [0.0, 8.14, 14.73], [-1.59, 4.76, 16.2], [-1.58, 7.29, 16.52], [0.0, 5.33, 16.93], [-0.01, 6.47, 18.42], [4.7, 4.52, 18.68], [-1.59, 7.0, 18.89], [3.17, 2.47, 7.66], [4.75, 0.57, 7.91], [4.75, 3.08, 8.14], [4.75, 4.23, 9.69], [3.16, 2.26, 10.08], [4.75, 0.31, 10.39], [4.75, 1.42, 11.86], [4.75, 3.95, 12.22], [3.16, 1.98, 12.57], [3.16, 3.09, 14.02], [4.75, 1.13, 14.38], [4.75, 3.65, 14.74], [3.16, 0.29, 16.2], [3.15, 2.81, 16.54], [4.75, 0.85, 16.93], [4.72, 1.95, 18.42], [3.15, 0.05, 18.7], [3.14, 2.59, 18.98], [1.58, 6.95, 7.66], [3.17, 5.05, 7.91], [3.17, 7.56, 8.14], [3.17, 8.71, 9.69], [1.58, 6.75, 10.08], [3.16, 4.79, 10.39], [3.16, 5.9, 11.86], [3.16, 8.43, 12.22], [1.58, 6.46, 12.57], [1.58, 7.58, 14.02], [3.16, 5.61, 14.37], [3.16, 8.14, 14.74], [1.57, 4.76, 16.21], [1.58, 7.29, 16.55], [3.14, 5.33, 16.9], [3.17, 6.46, 18.3], [1.57, 4.53, 18.74], [1.57, 7.05, 19.07], [2.45, 0.43, 30.61], [5.62, 0.43, 30.88], [5.62, 0.43, 27.7], [2.45, 0.43, 27.62], [2.43, 0.42, 24.55], [5.59, 0.44, 24.58], [5.27, 0.53, 21.55], [2.16, 0.52, 21.5], [2.45, 6.41, 30.61], [-0.71, 6.41, 30.88], [-0.71, 6.41, 27.7], [2.45, 6.41, 27.62], [2.42, 6.42, 24.51], [-0.74, 6.39, 24.5], [-0.55, 6.57, 21.26], [2.57, 6.44, 21.24], [-0.71, 3.42, 30.61], [2.45, 3.42, 30.88], [2.46, 3.42, 27.7], [-0.71, 3.42, 27.62], [-0.62, 3.43, 24.56], [2.52, 3.43, 24.63], [2.87, 3.41, 21.65], [-0.26, 3.51, 21.17]], "largest_force_eV_per_A": 0.051}, "notes_on_the_results": {"warnings": ["GdSb has few states at its Fermi level, which its faces, strain or doping can therefore move, and it's calculated without spin–orbit coupling."]}, "run_times": ["structure search with the learned potential PET-MAD and D3 (96 atoms): 176 s on 16 vCPUs (AMD EPYC).", "r²SCAN+rVV10 relaxation of a slab in our DFT code, 2 runs (24 to 96 atoms): 60 to 309 s each on 16 vCPUs (AMD EPYC).", "r²SCAN+rVV10 single point of a slab in our DFT code (96 atoms): 1,240 s on 60 vCPUs (Intel Xeon).", "r²SCAN+rVV10 relaxation of a slab in our DFT code (72 atoms): 44 s on 16 vCPUs (AMD EPYC).", "r²SCAN+rVV10 single point of a slab in our DFT code (72 atoms): 282 s on 16 vCPUs (Intel Xeon).", "r²SCAN+rVV10 single point of a slab in our DFT code (24 atoms): 91 s on 16 vCPUs (AMD EPYC)."]}